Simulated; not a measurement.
{"formula": "Zn3B7O13F", "space_group": "R3c", "property": "relaxed structure and formation energy", "method": {"name": "r²SCAN", "program": "dft", "known_error": "On oxides and halides in our tests, it missed measured formation enthalpies by 0.07 eV per atom and volumes by 1% on average. Its competing phases and elements may have used one too. Put on one zero, their energies agreed within 0.13 meV per atom in nine of ten, but about one magnetic run in fifty ended in another state."}, "notes": ["A learned potential took the relaxation's first steps, and DFT finished it. No distortion of lower symmetry was looked for, except any that an order of spins or orbitals brings, so the crystal may be unstable against one.", "The hull is built from a list of measured and predicted phases of these elements, in the same method. Most of those were relaxed by a learned potential and then loosely by DFT, which in a few left the potential's cell as it was.", "A label such as B1 counts that element's sites, in the structure's order.", "Our list of phases has no other structure of this formula, so none was compared.", "The gap in r²SCAN is typically 20 to 30% too narrow, by our tests."], "structure": {"cell": {"a": 8.462, "c": 21.126}, "sites": [["Zn", "18b", 0.0554, 0.5275, 0], ["B", "6a", 0, 0, 0.111], ["B", "18b", 0.0055, 0.5025, 0.2575], ["B", "18b", 0.1026, 0.2053, 0.9791], ["O", "6a", 0, 0, 0.4965], ["O", "18b", 0.0232, 0.2223, 0.9203], ["O", "18b", 0.0246, 0.4364, 0.6956], ["O", "18b", 0.0661, 0.3733, 0.1376], ["O", "18b", 0.1625, 0.0024, 0.6129], ["F", "6a", 0, 0, 0.3033]], "relaxed_in": "r²SCAN", "before_relaxation": {"source": "a guess, made by putting other elements into another crystal's structure, and relaxing or resizing it with learned potentials", "space_group": "R3c", "cell": {"a": 8.471, "c": 21.105}, "sites": [["Zn", "18b", 0.0553, 0.5275, 0], ["B", "6a", 0, 0, 0.11], ["B", "18b", 0.0049, 0.5022, 0.2573], ["B", "18b", 0.1026, 0.2055, 0.979], ["O", "6a", 0, 0, 0.4963], ["O", "18b", 0.0233, 0.2226, 0.9202], ["O", "18b", 0.0236, 0.4362, 0.6954], ["O", "18b", 0.0664, 0.3738, 0.1375], ["O", "18b", 0.162, 0.0019, 0.6124], ["F", "6a", 0, 0, 0.3065]]}}, "values": {"formation_energy_eV_per_atom": -2.415, "energy_above_hull_meV_per_atom": 0, "cohesive_energy_eV_per_atom": 5.98, "band_gap_eV": 5.04, "gap_is_direct": true, "least_direct_gap_eV": 5.04, "density_g_per_cm3": 3.79, "volume_Å3_per_atom": 9.1, "magnetic_order": "none", "dimensions_of_bonding": 3, "is_polar": true, "nearest_neighbours_Å": {"B–O": 1.37, "Zn–O": 2.02, "Zn–F": 2.13}, "neighbours": {"Zn": "4 O (1 at 2.02, 2 at 2.05 and 1 at 2.12 Å) and 1 F at 2.13 Å", "B1": "3 O at 1.37 Å", "B2 and B3": "4 O at 1.44 to 1.55 Å", "O1": "3 B at 1.55 Å", "O2, O3, O4 and O5": "2 B at 1.37 to 1.49 Å (115 to 120° apart) and 1 Zn at 2.02 to 2.12 Å", "F": "3 Zn at 2.13 Å"}, "shortest_distances_of_other_pairs_Å": {"Zn–Zn": 3.53}, "lowest_mixture_of_other_formulas": [{"formula": "ZnB4O7", "space_group": "Pbca", "share_of_atoms": 0.65, "formation_energy_eV_per_atom": -2.442, "structure_is_from": "the Materials Project"}, {"formula": "Zn4B6O13", "space_group": "I-43m", "share_of_atoms": 0.287, "formation_energy_eV_per_atom": -2.308, "structure_is_from": "the Materials Project"}, {"formula": "ZnF2", "space_group": "P4_2/mnm", "share_of_atoms": 0.062, "formation_energy_eV_per_atom": -2.591, "structure_is_from": "the Materials Project"}], "energy_above_that_mixture_meV_per_atom": -2}, "notes_on_the_results": {"notes": ["Through its 4 O and 1 F, Zn shares corners with 2 Zn (Zn–F–Zn 112°) and 8 B. Through its 3 O, B1 shares corners with 3 Zn and 3 B (B–O–B 118°). Through its 4 O, B2 shares corners with 4 Zn and 4 B (B–O–B 115 to 120°). Through its 4 O, B3 shares corners with 3 Zn and 5 B (B–O–B 115 to 120°).", "The formation energy is relative to hcp Zn, α-rhombohedral B, O₂ molecules and F₂ molecules.", "The relaxed crystal is itself among the listed phases, one built by analogy with a form of Zn₃B₇O₁₃Cl.", "No moments survive from a start with parallel spins.", "The band gap is direct, at Γ."]}, "run_times": {"relaxation_and_ground_state": ["The learned potential PET-MAD, first guess at the structure, which DFT may not use (48 atoms): 19 s on 4 vCPUs (AMD EPYC).", "r²SCAN single point, 2 runs (48 atoms): 16 s (108 k-points) and 20 s (3×3×3 k-mesh, spin-polarised) on 16 vCPUs (AMD EPYC).", "r²SCAN relaxation (48 atoms, 3×3×3 k-mesh, 5 steps): 16 s on 16 vCPUs (AMD EPYC).", "r²SCAN single point with band energies (48 atoms, 3×3×3 k-mesh, bands at 35 k-points): 22 s on 16 vCPUs (AMD EPYC).", "r²SCAN single point with band energies (48 atoms, 3×3×3 k-mesh, bands at 3 k-points): 25 s on 4 vCPUs (AMD EPYC).", "Together these used 23 vCPU-minutes."]}}